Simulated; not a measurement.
{"formula": "C6H6N2O", "space_group": "P2_1/c", "property": "refractive index and optical absorption", "method": {"name": "r²SCAN+rVV10 by independent particles, moved to HSE06's gap, without excitons, local fields, phonons or spin–orbit coupling", "program": "dft", "known_error": "In our tests on three crystals of molecules or rare-gas atoms the refractive index was 6 to 9% too high, partly because their relaxed cells are denser than the measured ones."}, "notes": ["Local fields, which are strong in a molecule or a molecular ion, would lower the index most along its bonds, and can halve the birefringence, though they hardly changed a carbonate's.", "The onsets rest on HSE06's gap, which is too narrow in such crystals, and leave out excitons, which lower a real edge and so take back much of that error, or reverse it. In our two tests, that gap lay 0.3 and 0.4 eV above the measured edge of absorption.", "Coordinates of k are in the reciprocal axes of the conventional cell.", "The remaining notes are on the crystal's structure and ground state.", "In a crystal of molecules, the gap in r²SCAN+rVV10 was typically 35 to 45% narrower than by G₀W₀ in our tests."], "structure": {"cell": {"a": 3.745, "b": 15.433, "c": 9.282, "beta": 97.02}, "sites": [["C", "4e", 0.0154, 0.008, 0.2802], ["C", "4e", 0.0376, 0.1608, 0.8077], ["C", "4e", 0.1541, 0.6419, 0.827], ["C", "4e", 0.1671, 0.0174, 0.8522], ["C", "4e", 0.1729, 0.5559, 0.8715], ["C", "4e", 0.3331, 0.7082, 0.9285], ["H", "4e", 0.0294, 0.0757, 0.3115], ["H", "4e", 0.0744, 0.2271, 0.8457], ["H", "4e", 0.295, 0.5307, 0.4266], ["H", "4e", 0.3102, 0.5416, 0.9781], ["H", "4e", 0.3906, 0.7061, 0.2637], ["H", "4e", 0.4606, 0.1698, 0.059], ["O", "4e", 0.4064, 0.6899, 0.059], ["N", "4e", 0.1981, 0.1001, 0.8955], ["N", "4e", 0.4086, 0.7149, 0.3728]], "relaxed_in": "r²SCAN+rVV10", "starting_structure": "a measured one from the Crystallography Open Database"}, "values": {"refractive_index_at_long_wavelengths": 1.78, "electronic_permittivity": 3.16, "refractive_index_at_589_nm": 1.82, "refractive_index_at_589_nm_by_polarisation": {"at 22° from a": 1.54, "along b": 1.93, "at 29° from c": 1.96}, "birefringence_at_long_wavelengths": 0.38, "birefringence_at_589_nm": 0.417, "abbe_number": 26, "onset_of_direct_absorption_at_1_per_μm_eV": 4.92, "onset_above_band_gap_eV": 0.2, "onset_of_direct_absorption_at_10_per_μm_eV": 5.09, "direct_absorption_at_589_nm_per_μm": 0, "efficiency_of_an_ideal_solar_cell_0.5_μm_thick_by_direct_absorption_percent": 0.0}, "ground_state": {"method": "r²SCAN+rVV10", "program": "dft", "energy_above_hull_meV_per_atom": 178, "magnetic_order": "none"}, "notes_on_the_results": {"notes": ["Every transition is moved up by 1.03 eV, which makes the least direct gap 4.85 eV, as in HSE06. The band gap in HSE06 is 4.72 eV, and without phonons nothing is absorbed between the two.", "The transition across r²SCAN+rVV10's least direct gap, at a point near k = (0.44, 0, −0.15), is weak: its Kane energy 2|p|²/m is 0.01 eV, as a mean over polarisations. The first transition at that point whose mean Kane energy is 1 eV or more lies 0.71 eV higher.", "The polarisations' onsets lie close together: their spread, from where one reaches 1 per μm to where all do, is 0.01 eV.", "Up to 12 eV, the mean ε₂, smoothed by 0.1 eV, has 5 peaks, of which the lowest in energy and the most prominent are 5.1 at 5.6 eV, 4.6 at 6.2 eV, 4.3 at 6.9 eV and 2.1 at 8.1 eV."]}, "run_times": {"this_property": ["HSE06 single point with band energies (60 atoms, 10 k-points, bands at 8 k-points): 42 s on 16 vCPUs (Intel Xeon).", "r²SCAN+rVV10 single point with independent-particle optics (60 atoms, 32 k-points, 228 bands, k·p interpolation between the k-points): 92 s on 16 vCPUs (Intel Xeon).", "r²SCAN+rVV10 single point with independent-particle optics (60 atoms, 32 k-points, 1 k-point for the optics, 88 empty bands): 33 s on 16 vCPUs (Intel Xeon).", "Together these used 45 vCPU-minutes."]}}